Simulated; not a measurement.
{"formula": "LiInSe2", "space_group": "R-3m", "property": "Bader charges", "method": {"name": "r²SCAN, with Bader's analysis of the density", "program": "our DFT code", "known_error": "In our tests on over 100 crystals, our DFT code's and VASP's mean charges of an element differed by 0.01 e in the median, and by about 0.3 e at most, in perchlorates, where our DFT code's match a calculation with all the electrons."}, "notes": ["A Bader charge is not an oxidation state: in a salt it's usually smaller, and in an alloy it also counts how the atoms share the space.", "Our own script averages the atoms' charges, and gives any maximum of the density on a bond between two like atoms of a non-metal or metalloid to those atoms.", "The remaining notes are on the crystal's structure and ground state.", "A real form can lie above another if it is made at high pressure or temperature. DFT can also misrank two forms, as r²SCAN puts rutile above anatase, and hcp Co above bcc.", "The gap in r²SCAN is typically 20 to 30% too narrow, by our tests."], "caution": "The crystal's structure or ground state is in some doubt; see the notes after the results.", "values": {"mean_charges_e": {"Li": 0.91, "In": 1.28, "Se": -1.09}, "mean_basin_volumes_Å3": {"Li": 4.1, "In": 16.4, "Se": 33.2}}, "structure": {"cell": {"a": 3.927, "c": 19.51}, "sites": [["Li", "3a", 0, 0, 0], ["In", "3b", 0, 0, 0.5], ["Se", "6c", 0, 0, 0.2477]], "relaxed_in": "r²SCAN", "starting_structure": "a calculated one from the Materials Project"}, "ground_state": {"method": "r²SCAN", "program": "our DFT code", "energy_above_hull_meV_per_atom": 65, "magnetic_order": "none"}, "notes_on_the_results": {"notes": ["The remaining notes are on the crystal's structure and ground state.", "The crystal lies 65 meV per atom above another structure of this formula, one from the Materials Project in space group I-42d."]}, "run_times": {"this_property": ["Our DFT code, r²SCAN single point with Bader charges (4 atoms, 500 k-points): 7 s on 4 vCPUs (AMD EPYC)."]}}